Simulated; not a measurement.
{"property": "core-level binding energies and their shifts (XPS)", "surface": "bare β-Si₃N₄(10-10)", "species": "AcOH (acetic acid), after a reaction on the surface. It is split into C2H3O2 (bonded to the surface's Si) and H (bonded to the surface's N). Within the adsorbate 1 O–H bond opened. Within the slab 1 Si–N bond opened.", "structure_from": "r²SCAN+rVV10 in our DFT code relaxed it, after a search with a learned potential. That search was for the whole adsorbate and met this product on the way, so other products may lie lower, and the barrier to it wasn't calculated. In that functional it lies at -5.72 eV from the clean slab and the free adsorbate.", "slab": "The slab was cut from the bulk crystal, with six planes of Si. Its lowest layers are held at the bulk's places, and their cut bonds are capped with H. Its top was annealed with the learned potential PET-MAD-S 1.6, and r²SCAN+rVV10 then chose among several forms. Here its cell has 36 Si, 48 N, 16 H, 2 C and 2 O in all, on 1.32 nm², which makes 0.76 of the added species per nm². This is the cleaved face, on which half of the threefold Si atoms have sunk towards a fourth N. It has states in the gap.", "definition": "A binding energy is the energy that takes one electron out of that atom's core shell, with the other electrons relaxed and the nuclei held, as in the main line of an X-ray photoelectron spectrum (XPS). It counts from the clean face's vacuum level, with the substrate's own lines held where they are on the clean face, as spectra are aligned in practice. A measured spectrum counts from the sample's Fermi level, and so lies several eV lower, so it's the distances between the lines here, the substrate's included, that compare with one. A shift is this line less the other, so that a positive one is a higher binding energy. Its initial-state part is the change in the depth of the shell's Kohn–Sham level without a hole, and its final-state part is the rest, which is negative where the hole is better screened. Satellites, multiplets and vibrations are left out.", "method": "Plane-wave PAW DFT in VASP 6.6.1, in r²SCAN, HSE06 and PBEsol, all on that one structure, with a cutoff of 450 eV, real-space projectors, Gaussian smearing of 0.05 eV, the Γ point, and the Coulomb kernel cut off across the vacuum. The PAW files are Si_GW, N_GW, H, C and O. Each energy is the difference of two self-consistent total energies, with and without the hole (ΔSCF). The hole is spherical and has no spin, and the rest of the core is frozen. The runs have no spin. The electron leaves the slab. Our own classical correction turns the thin slab, with a hole in every cell, into a thick solid with one hole. It treats the hole as a charge in a layered dielectric (after Komsa and Pasquarello, Phys. Rev. Lett. 110, 095505, 2013), whose permittivity is the slab's own answer to a field in r²SCAN. With a hole the bands' fillings are held, with few or no empty bands, so VASP's warnings of too few bands and of their order are expected. The energy is minimised until a step gains under 3 meV, or for at most 16 steps (twice, if those still gain over 30), in PBEsol from the ground state's orbitals, and then in each other functional from the last one's. That aims at the state which grows out of the ground state, though where the hole pulls an empty level down, electrons can drift into it. Charges are Bader's, from critic2, and count the hole's own. They're only a rough guide to a shift, since a hole makes its atom's basin swell, and the border between two atoms of one element moves easily. So a species' gain of Bader electrons overstates what the hole draws from the slab, most of all where its atom is bonded to the surface. A bond here is a distance within about 0.4 Å of the sum of two covalent radii.", "scale": "The calculation gives only differences, so each functional is made to match one measured line of each element, which no shift depends on: O 1s at 539.9 eV in H2O gas (as given by Ozaki et al., 2016); C 1s at 290.84 eV in CH4 gas (as given by Wang and Chong, 2025); Si 2p3/2 at 107.1 eV in SiH4 gas (our estimate from the 107.3 eV that Ozaki et al., 2016 give for Si 2p, which we take for the doublet's centre); N 1s at 405.52 eV in NH3 gas (as given by Jana and Herbert, 2023).", "known_errors": "Our lab check was on OH, water and small molecules on oxides, half of them on TiO₂. r²SCAN missed 14 measured shifts between two lines of one element in one sample by 0.30 eV on average, or 11% of their mean size (HSE06 by 0.31 eV and PBEsol by 0.29 eV), and by 1.1 at most, and had the right sign in 14 of the 14 of 0.2 eV or more. It missed 4 distances between lines of unlike elements by 0.34 eV on average, or 0.16% (HSE06 by 0.26 eV and PBEsol by 0.53 eV), and by 0.5 at most. That met our own marks. It had no case like this one, with such a species on this sort of substrate, so these values' errors may be larger. On the molecules by which we chose the PAW files, r²SCAN's shifts differed on average from those of all-electron PySCF, whose whole core relaxes, by 0.03 eV for O (2%; 8 molecules; 0.05 eV in the final-state part alone), 0.05 eV for C (1%; 10 molecules; 0.03 eV in the final-state part alone), 0.18 eV for Si (7%; 6 molecules; 0.11 eV in the final-state part alone) and 0.04 eV for N (1%; 8 molecules; 0.02 eV in the final-state part alone). In tests on a few insulators and semiconductors, a line moved by 0.03 eV on average and 0.16 at most with the holes twice as far apart, at the same coverage (21 holes, in PBEsol); by 0.03 eV on average and 0.10 at most with a thicker slab (9 holes, in PBEsol); by 0.01 eV on average and 0.08 at most with a finer k-mesh (15 holes, in PBEsol); by 0.03 eV on average and 0.13 at most with a cutoff of 600 eV and exact projectors (9 holes, in r²SCAN). Between our thin slabs of one compound, the distance of the substrate's own lines from each other varies by up to about 0.4 eV (0.7 in SrTiO₃). No shift of a surface species from a free molecule was checked against measurements, and such a one also has the error of the face's vacuum level. The lines are for this coverage, and include the field of the species in the other cells. In three PBEsol tests outside metals, a quarter of the coverage moved a line by 0.14 to 0.37 eV, or 14 to 27% of the species' change to the vacuum level. A line also depends on its structure: bonds 0.02 Å shorter moved one molecule's Hf 4f by 0.22 eV.", "substrate": {"about": "Its own lines are of a hole on one atom near the clean slab's middle, which is only 2 Å under its outermost atoms, moved by their initial-state shifts to the mean of that element's atoms there.", "binding_energy_eV": {"Si 2p3/2": {"r²SCAN": 107.39, "HSE06": 107.44, "PBEsol": 107.27}, "N 1s": {"r²SCAN": 403.51, "HSE06": 403.59, "PBEsol": 403.66}}, "standard_deviation_of_those_atoms'_levels_in_r²SCAN_eV": {"Si": 0.34, "N": 0.62}, "electronic_permittivity_in_the_slab's_middle_in_r²SCAN": 4.0, "change_of_the_vacuum_level_from_the_clean_face's_in_r²SCAN_eV": -1.45}, "lines": [{"line": "O 1s", "atom": "O1", "which_is": "O in C2H3O2, bonded to C, and to Si of the surface", "atoms_like_it_with_itself": 2, "bond_lengths_ang": {"C": [1.28], "surface Si": [1.77]}, "height_over_the_clean_face's_outermost_heavy_atom_ang": 2.0, "rerun": "So r²SCAN and HSE06 were run again from r²SCAN's own ground state, which stops sooner, with less of that transfer, and those are the values here. Where a transfer is real, the first value may be the better one. PBEsol's correction for the images takes the new dipole too. At first r²SCAN gave 540.20 eV.", "doubt": "Its energy was slow to settle, probably as electrons drifted into a level that the hole pulls down. So every functional's value may include some or all of that transfer, and a measured line may be split, or lie higher. ", "binding_energy_eV": {"r²SCAN": 540.36, "HSE06": 540.41, "PBEsol": 540.26}, "shifts": [{"from": "free AcOH's O bonded to C", "eV": {"r²SCAN": 2.17, "HSE06": 2.21, "PBEsol": 2.0}, "initial-state_part_in_r²SCAN_eV": 3.83, "final-state_part_in_r²SCAN_eV": -1.66}], "in_r²SCAN": {"bader_charge_without_and_with_the_hole_e": [-1.35, -0.79], "species'_gain_of_bader_electrons_with_the_hole": 0.24, "correction_for_the_hole's_images_already_included_eV": 2.25}}, {"line": "C 1s", "atom": "C2", "which_is": "C in C2H3O2, bonded to 2 O and C", "atoms_like_it_with_itself": 1, "bond_lengths_ang": {"O": [1.28, 1.28], "C": [1.48]}, "height_over_the_clean_face's_outermost_heavy_atom_ang": 2.6, "doubt": "Its energy was slow to settle, probably as electrons drifted into a level that the hole pulls down. So every functional's value may include some or all of that transfer, and a measured line may be split, or lie higher. ", "binding_energy_eV": {"r²SCAN": 294.67, "HSE06": 295.41, "PBEsol": 294.89}, "shifts": [{"from": "free AcOH's C bonded to 2 O and C", "eV": {"r²SCAN": -0.59, "HSE06": -0.07, "PBEsol": -0.28}, "initial-state_part_in_r²SCAN_eV": 3.38, "final-state_part_in_r²SCAN_eV": -3.97}], "in_r²SCAN": {"bader_charge_without_and_with_the_hole_e": [1.57, 0.37], "species'_gain_of_bader_electrons_with_the_hole": 0.85, "correction_for_the_hole's_images_already_included_eV": 2.0}}, {"line": "C 1s", "atom": "C3", "which_is": "C in C2H3O2, bonded to 3 H and C", "atoms_like_it_with_itself": 1, "bond_lengths_ang": {"H": [1.09, 1.09, 1.09], "C": [1.48]}, "height_over_the_clean_face's_outermost_heavy_atom_ang": 4.1, "doubt": "Its energy was slow to settle, probably as electrons drifted into a level that the hole pulls down. So every functional's value may include some or all of that transfer, and a measured line may be split, or lie higher. ", "binding_energy_eV": {"r²SCAN": 292.6, "HSE06": 292.73, "PBEsol": 292.47}, "shifts": [{"from": "free AcOH's C bonded to 3 H and C", "eV": {"r²SCAN": 1.02, "HSE06": 1.12, "PBEsol": 0.91}, "initial-state_part_in_r²SCAN_eV": 2.11, "final-state_part_in_r²SCAN_eV": -1.09}], "in_r²SCAN": {"bader_charge_without_and_with_the_hole_e": [-0.02, -1.11], "species'_gain_of_bader_electrons_with_the_hole": 0.23, "correction_for_the_hole's_images_already_included_eV": 2.57}}, {"line": "Si 2p3/2", "atom": "Si4", "which_is": "surface Si bonded to 3 N, and to O of the species", "atoms_like_it_with_itself": 2, "bond_lengths_ang": {"N": [1.67, 1.69, 1.7], "species O": [1.77]}, "height_over_the_clean_face's_outermost_heavy_atom_ang": 0.3, "binding_energy_eV": {"r²SCAN": 108.38, "HSE06": 108.46, "PBEsol": 108.22}, "shifts": [{"from": "the substrate's own line", "eV": {"r²SCAN": 0.99, "HSE06": 1.02, "PBEsol": 0.95}, "initial-state_part_in_r²SCAN_eV": 0.77, "final-state_part_in_r²SCAN_eV": 0.22}], "in_r²SCAN": {"bader_charge_without_and_with_the_hole_e": [3.11, 3.14], "range_of_the_like_atoms'_initial-state_shifts_from_this_one_eV": [0.0, 0.1], "correction_for_the_hole's_images_already_included_eV": 2.01}}, {"line": "N 1s", "atom": "N5", "which_is": "surface N bonded to H and 2 Si", "atoms_like_it_with_itself": 1, "bond_lengths_ang": {"H": [1.03], "Si": [1.69, 1.72]}, "hydrogen_bonds": ["donated to N, 2.05 Å from the H"], "height_over_the_clean_face's_outermost_heavy_atom_ang": 0.0, "binding_energy_eV": {"r²SCAN": 403.19, "HSE06": 403.25, "PBEsol": 403.29}, "shifts": [{"from": "the substrate's own line", "eV": {"r²SCAN": -0.33, "HSE06": -0.34, "PBEsol": -0.37}, "initial-state_part_in_r²SCAN_eV": -0.74, "final-state_part_in_r²SCAN_eV": 0.41}], "in_r²SCAN": {"bader_charge_without_and_with_the_hole_e": [-2.01, -1.57], "correction_for_the_hole's_images_already_included_eV": 1.93}}, {"line": "N 1s", "atom": "N6", "which_is": "surface N bonded to 3 Si", "atoms_like_it_with_itself": 1, "bond_lengths_ang": {"Si": [1.73, 1.73, 1.75]}, "height_over_the_clean_face's_outermost_heavy_atom_ang": -2.0, "binding_energy_eV": {"r²SCAN": 403.13, "HSE06": 403.2, "PBEsol": 403.27}, "shifts": [{"from": "the substrate's own line", "eV": {"r²SCAN": -0.38, "HSE06": -0.39, "PBEsol": -0.39}, "initial-state_part_in_r²SCAN_eV": -0.38, "final-state_part_in_r²SCAN_eV": 0.0}], "in_r²SCAN": {"bader_charge_without_and_with_the_hole_e": [-2.32, -1.73], "correction_for_the_hole's_images_already_included_eV": 1.85}}], "agreement_of_the_functionals": {"shifts_whose_sign_they_agree_on": 5, "shifts_whose_sign_they_disagree_on": 0, "other_shifts_within_0.1_eV_of_zero_in_one_or_more": 1, "their_mean_span": "0.18 eV, or 20% of the shifts' mean size"}, "clean_face's_top_atoms'_binding_energies_in_r²SCAN_eV": ["N bonded to 2 Si, 0.0 Å deep: 400.91", "Si bonded to 3 N, 0.1 Å deep: 108.28", "N bonded to 3 Si, 0.4 Å deep: 403.96", "Si bonded to 4 N, 0.7 Å deep: 106.92", "Si bonded to 4 N, 0.6 Å deep: 108.38", "N bonded to 4 Si, 1.9 Å deep: 404.13"], "structure": {"about": "In Å, with z along the outward normal. The atoms with lines are numbered, and the rest of the species and the slab's nearest atoms follow.", "cell_ang": [[11.558, 0.0, 0.0], [-1.572, 11.451, 0.0], [0.0, 0.0, 21.0]], "atoms": ["O1 0.00 0.00 0.00", "C2 -0.91 0.68 0.58", "C3 -1.08 0.49 2.04", "Si4 0.35 -0.04 -1.73", "N5 1.63 3.64 -2.07", "N6 -0.42 3.45 -4.05", "O -1.71 1.48 -0.01", "H -0.13 0.24 2.50", "H -1.75 -0.37 2.17", "H -1.55 1.36 2.49", "H 0.96 4.14 -1.47", "N -0.65 -1.23 -2.35", "Si 2.68 4.76 -2.77", "N 1.99 -0.35 -2.02", "N -0.17 1.53 -2.12", "Si 0.77 2.60 -3.13", "Si -0.55 3.30 -5.77", "Si -1.34 4.54 -3.04", "Si -1.79 1.80 -1.75", "N -2.86 0.66 -2.34", "N 0.49 4.50 -6.44", "N 2.53 4.64 -4.48", "N 2.13 6.37 -2.32", "N -0.48 5.48 -2.02", "N -0.01 1.72 -6.22", "N -2.20 3.62 -6.22", "N -2.33 3.40 -2.00", "N 3.80 1.81 -2.03", "N 1.81 1.58 -4.05", "N -2.62 5.29 -4.01", "N 4.40 4.56 -2.51", "Si 2.96 0.81 -2.97", "Si 2.66 -1.80 -2.54", "Si -2.36 -0.99 -2.71"]}, "run_times": ["the ground state of a slab in VASP, in PBEsol and then r²SCAN and then HSE06, with its answer to a field (104 atoms): 685 s on 16 vCPUs (AMD EPYC).", "a core hole of a slab in VASP, in PBEsol and then r²SCAN and then HSE06, 6 runs (104 atoms): 324 to 846 s each on 16 vCPUs (AMD EPYC, Intel Xeon).", "a core hole of a slab in VASP, in r²SCAN and then HSE06 (104 atoms): 373 s on 16 vCPUs (AMD EPYC)."]}